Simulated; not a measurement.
{"formula": "AgCuVO4", "space_group": "Pnma", "property": "magnetic ground state among collinear orders", "method": {"name": "r²SCAN+U (U = 3 eV on Cu and 1 eV on V)", "program": "dft", "known_error": "It can choose the wrong order, or give one to a crystal that really has none, and on three antiferromagnets of divalent Cu in our tests, r²SCAN with a U made the strongest coupling 1.3 to 1.9 times the measured one. Its competing phases and elements may have used one too. Put on one zero, their energies agreed within 0.13 meV per atom in nine of ten, but about one magnetic run in fifty ended in another state."}, "notes": ["The moments are spins alone, and a site's is that within a sphere whose radius is about 0.4 of its atom's shortest bond.", "A label such as O3 counts that element's sites, in the structure's order.", "In our tests on ten oxides and oxychlorides of divalent Cu, the gap in r²SCAN with a U missed measured ones by 0.4 eV on average, and was from 1.0 too narrow to 0.4 too wide.", "Where Cu is beyond divalent, the gap and the moments can be false: r²SCAN with a U gave both to LaCuO₃, whose films are paramagnetic metals (Wang et al., arXiv:2504.07369, 2025)."], "caution": "Some of these results are doubtful; see the notes after them.", "structure": {"cell": {"a": 9.201, "b": 6.768, "c": 5.379}, "sites": [["Ag", "4c", 0.1388, 0.25, 0.482], ["Cu", "4a", 0, 0, 0], ["V", "4c", 0.311, 0.25, 0.9404], ["O", "4c", 0.1155, 0.25, 0.9232], ["O", "4c", 0.3716, 0.25, 0.2352], ["O", "8d", 0.1236, 0.5487, 0.2831]], "relaxed_in": "r²SCAN+U (U = 3 eV on Cu and 1 eV on V)", "starting_structure": "a calculated one from the Materials Project"}, "values": {"magnetic_order": "antiferromagnetic", "kind_of_order_is_decided_in_this_method": true, "net_moment_μB_per_formula_unit": 0.0, "site_moments_μB": {"Cu": [0.7, -0.7], "O3": [0.04, -0.04]}, "list_of_orders": [{"order": "spins opposed in all of the Cu–Cu pairs at 3.37 Å, half at 5.34 Å and all at 5.39 Å", "energy_meV_per_magnetic_atom": -15.3}, {"order": "the ground state's order (spins opposed in all of the Cu–Cu pairs at 3.37 Å, all at 5.34 Å and none at 5.39 Å)", "energy_meV_per_magnetic_atom": -14.9}, {"order": "spins opposed in all of the Cu–Cu pairs at 3.37 Å, half at 5.34 Å and none at 5.39 Å", "energy_meV_per_magnetic_atom": -14.9}, {"order": "spins opposed in all of the Cu–Cu pairs at 3.37 Å, none at 5.34 Å and none at 5.39 Å", "energy_meV_per_magnetic_atom": -14.8}, {"order": "parallel spins", "energy_meV_per_magnetic_atom": 0}]}, "measured": ["The measured magnetic order of its Cu atoms is antiferromagnetic, by heat capacity and spin resonance, on a polycrystal, at low temperature (Möller et al., arXiv:0906.3447, 2009).", "A real order can be non-collinear, or repeat over a longer distance than any of the few arrangements that are calculated."], "ground_state": {"method": "r²SCAN+U", "program": "dft", "energy_above_hull_meV_per_atom": 8}, "notes_on_the_results": {"notes": ["By their coarse meshes of k-points, the list's energies can be several meV off.", "Spins are opposed in all of the Cu–Cu pairs at 3.38 Å. The spins form alternating (110) layers, 2.7 Å apart.", "No state is clearly lower than this one, of those found from 16 collinear starts. The list's distances and energies, per Cu, are from rougher runs with fewer k-points, on the structure relaxed from parallel spins. With the two compared states relaxed and with the full k-points, this state lies 15.8 meV per Cu below parallel spins. The list leaves out further states, from −7.7 up.", "The electrons with a U may settle in several states, and this is the lowest that a search found in this cell."]}}